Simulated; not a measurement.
{"formula": "Sr2CuHfS5", "space_group": "Cmc2_1", "property": "Bader charges", "method": {"name": "r²SCAN, with Bader's analysis of the density", "program": "our DFT code", "known_error": "In our tests on over 100 crystals, our DFT code's and VASP's mean charges of an element differed by 0.01 e in the median, and by about 0.3 e at most, in perchlorates, where our DFT code's match a calculation with all the electrons."}, "notes": ["Sites are numbered by element in the order of the structure's list, and are given only where an element's atoms differ by 0.05 e or more.", "A Bader charge is not an oxidation state: in a salt it's usually smaller, and in an alloy it also counts how the atoms share the space.", "Our own script averages the atoms' charges, and gives any maximum of the density on a bond between two like atoms of a non-metal or metalloid to those atoms.", "Electrons between the atoms, as in an electride, count as an atom's unless the density has a maximum there.", "The values leave out spin–orbit coupling."], "values": {"mean_charges_e": {"Sr": 1.54, "Cu": 0.59, "Hf": 2.26, "S": -1.19}, "charges_of_unlike_sites_e": {"S1": -0.92, "S2": -1.28, "S3": -1.26, "S4": -1.34, "S5": -1.14}, "mean_basin_volumes_Å3": {"Sr": 18.2, "Cu": 12.9, "Hf": 12.4, "S": 27.7}}, "structure": {"cell": {"a": 3.824, "b": 17.266, "c": 12.119}, "sites": [["Sr", "4a", 0, 0.1153, 0], ["Sr", "4a", 0, 0.124, 0.3637], ["Cu", "4a", 0, 0.4427, 0.251], ["Hf", "4a", 0, 0.2012, 0.6712], ["S", "4a", 0, 0.0504, 0.6553], ["S", "4a", 0, 0.2947, 0.029], ["S", "4a", 0, 0.305, 0.3154], ["S", "4a", 0, 0.3456, 0.679], ["S", "4a", 0, 0.5003, 0.4144]], "relaxed_in": "r²SCAN", "starting_structure": "a calculated one from the Alexandria database"}, "ground_state": {"method": "r²SCAN", "program": "our DFT code", "energy_above_hull_meV_per_atom": 47, "magnetic_order": "none"}, "run_times": {"this_property": ["Our DFT code, r²SCAN single point with Bader charges (18 atoms, 240 k-points): 42 s on 16 vCPUs (AMD EPYC)."]}}